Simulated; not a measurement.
{"formula": "Cr2TcAsO6", "space_group": "P1", "property": "refractive index and optical absorption", "method": {"name": "r²SCAN+U by independent particles, moved to HSE06's gap, without excitons, local fields, phonons or spin–orbit coupling", "program": "dft", "known_error": "We have no test on magnets, and in our tests on 54 other crystals with direct gaps over 1.2 eV, it missed the refractive index measured below the gap by 3% on average."}, "notes": ["The onsets share the error of HSE06's gap. In our tests on 44 magnetic insulators of 3d metals, HSE06 missed the measured gap, mostly an edge of absorption, by 0.7 eV on average, and was usually too wide.", "Coordinates of k are in the reciprocal axes of the conventional cell.", "The remaining notes are on the crystal's structure and ground state.", "r²SCAN+U can choose the wrong magnetic order, or give one to a crystal that really has none."], "caution": "Some of these results are doubtful; see the notes after them.", "structure": {"cell": {"a": 4.994, "b": 5.068, "c": 5.796, "alpha": 65.9, "beta": 88.61, "gamma": 60.92}, "sites": [["Cr", "1a", 0, 0, 0], ["Cr", "1a", 0.466, 0.0612, 0.4247], ["Tc", "1a", 0.6729, 0.6501, 0.026], ["As", "1a", 0.2175, 0.5631, 0.6261], ["O", "1a", 0.045, 0.5602, 0.2054], ["O", "1a", 0.2755, 0.815, 0.7603], ["O", "1a", 0.3882, 0.8662, 0.2134], ["O", "1a", 0.595, 0.1356, 0.7615], ["O", "1a", 0.7364, 0.1953, 0.2115], ["O", "1a", 0.9488, 0.4555, 0.7939]], "relaxed_in": "r²SCAN+U (U = 1 eV on Cr)", "starting_structure": "a calculated one from the Alexandria database"}, "values": {"refractive_index_at_long_wavelengths": 2.53, "electronic_permittivity": 6.38, "refractive_index_at_589_nm": 3.01, "refractive_index_at_589_nm_by_polarisation": {"at 30° from c": 2.71, "at 18° from b": 3.07, "at 52° from a": 3.23}, "birefringence_at_long_wavelengths": 0.2, "birefringence_at_589_nm": 0.529, "abbe_number": null, "onset_of_direct_absorption_at_1_per_μm_eV": 2.04, "onset_above_band_gap_eV": 0.14, "onset_of_direct_absorption_at_10_per_μm_eV": 2.26, "direct_absorption_at_589_nm_per_μm": 2.8, "efficiency_of_an_ideal_solar_cell_0.5_μm_thick_by_direct_absorption_percent": 20.0}, "ground_state": {"method": "r²SCAN+U", "program": "dft", "energy_above_hull_meV_per_atom": 270, "magnetic_order": "ferrimagnetic"}, "notes_on_the_results": {"notes": ["Every transition is moved up by 1.22 eV, which makes the least direct gap 2.03 eV, as in HSE06. The band gap in HSE06 is 1.90 eV, and without phonons nothing is absorbed between the two.", "The transition across r²SCAN+U's least direct gap, at a point near k = (−0.22, 0.1, 0.36), is weak: its Kane energy 2|p|²/m is 0.10 eV, as a mean over polarisations. No transition at that point up to 3.0 eV higher has a mean Kane energy of 1 eV.", "Some polarisation reaches 1 per μm at 2.03 eV, and at 2.15 eV all of them do, a spread of 0.12 eV. The first polarisation lies at 37° from b and the last at 37° from c, 87° apart.", "Up to 9 eV, the mean ε₂, smoothed by 0.1 eV, has peaks of 3.3 at 2.4 eV, 5.3 at 3.9 eV, 4.8 at 4.4 eV and 6.4 at 8.0 eV.", "Light of 589 nm lies above the direct gap, so the index there is the real part of a complex one, which we haven't tested and which can change fast with the wavelength. The mean index doesn't rise from 656 nm to 486, where it is 2.80 and 2.58, so it has no Abbe number.", "Sunlight (AM1.5G) offers 17.1 mA/cm² above the band gap of 1.90 eV, of which a film 500 nm thick on a mirror, with no reflection at its front, absorbs 13.6 by direct transitions. With only the radiative loss of a perfect absorber with that gap, a film's efficiency would be 20.0%. That is as uncertain as the absorption near the edge.", "The shift exceeds the gap that it corrects, so the strength of the absorption near the edge is uncertain. Where that absorption is strong, the index is uncertain too, even at long wavelengths. In a magnet one shift for all transitions is crude, and those within an ion's own shell, which colour many such crystals, are missing.", "HSE06 can hold up moments and open a false gap in a compound of a 4d or 5d metal that is really a metal, as many ruthenates and molybdates are.", "The remaining notes are on the crystal's structure and ground state.", "The crystal has moments on Tc, which has no U, and in our tests on such compounds the gap in r²SCAN+U was typically a third of HSE06's."]}, "run_times": {"this_property": ["HSE06 single point with band energies (10 atoms, 72 k-points, bands at 8 k-points, spin-polarised): 97 s on 16 vCPUs (Intel Xeon).", "r²SCAN+U single point with independent-particle optics (10 atoms, 384 k-points, 91 bands, k·p interpolation between the k-points, spin-polarised): 43 s on 16 vCPUs (AMD EPYC).", "r²SCAN+U single point with independent-particle optics (10 atoms, 384 k-points, 1 k-point for the optics, 29 empty bands, spin-polarised): 74 s on 16 vCPUs (Intel Xeon).", "Together these used 57 vCPU-minutes."]}}